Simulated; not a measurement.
{"pair": "O–Cu", "atomic_numbers": [8, 29], "series": ["Short-range repulsion between O and another atom", "Short-range repulsion between Cu and another atom"], "about": "The energy of two neutral atoms as they're pushed together, over that of the separate atoms in the same method. It sets how an ion scatters and slows in plasma etching, sputtering and implantation. Each value is that of the lowest electronic state found with the nuclei at rest. A real collision can be too fast to stay in that state, and can eject electrons, and in a solid the neighbours change the last few eV.", "method": "All-electron calculations in PySCF, spin-unrestricted, with scalar relativity (spin-free X2C), Gaussian nuclei, density fitting and no spin–orbit coupling. The basis is Dyall's uncontracted all-electron triple-zeta one, to which we added even-tempered diffuse functions, and d and f functions in its gaps. It has no counterpoise correction. Of the functionals, r²SCAN is the main one, and only ωB97M-V has a term for dispersion.", "search": "At each distance r²SCAN searched the spins and the numbers of filled σ, π, δ and φ orbitals, in the like double-zeta basis, with real orbitals and the symmetry C2v. It moved one electron at a time, tried the neighbouring distances' configurations and orbitals, and tried opposite spins on the two atoms. The other methods ranked up to twelve of its configurations within 2 eV of its lowest, in that basis. Its own lowest few and each of theirs were then run in the triple-zeta basis, where each method gives its lowest. They all start from r²SCAN's orbitals, so they can miss a state that it puts higher or lacks, as where Hartree–Fock would part the two spins further, or slide into another of the same symmetry. No solution's stability was tested, so one may be a saddle point, and too high. For each free atom, up to eight within 2 eV were run in every method. A d-block atom was also run from every high-spin filling of its s and d orbitals, and of their hybrids. Under about 100 eV, Hartree–Fock then made a like search of its own for the pair, and gives the lower of its two results. MP2 and CCSD(T) weren't run on that search's states.", "correlated_methods": "CCSD(T) is unrestricted MP2 in the triple-zeta basis, plus the difference between CCSD(T) and MP2 in the double-zeta one, without its highest empty orbitals. For the pair it's the lowest over the configurations that are lowest in r²SCAN, ωB97M-V or MP2. A run with an amplitude over 0.6 has broken down, and isn't counted, for the pair or for an atom. CCSD(T) also needs the same Hartree–Fock determinant in both bases. So under 100 eV it isn't given where a jump in the difference between their MP2 correlation energies suggests otherwise, as at about 0.2% of points. MP2 and CCSD(T) correlate the outer 35 of the 37 electrons, and are given only at distances where a gap still lies between those and the rest. In MP2 tests of four heavy pairs that freeze shallow shells, that raised the repulsion by up to 4% at 20 to 110 eV, and by up to 16% at a few eV.", "formulas": "ZBL, Kr–C and Molière aren't calculations of this pair. They're the general screened Coulomb formulas that simulators of sputtering and implantation use, with the last two on Firsov's screening length, as in SDTrimSP's manual (Mutzke et al., report IPP 2019-02).", "numerical_checks": "A sample of 89 pairs was searched again, about twice as widely. Atoms with open d shells are the hardest to search, and there is one such atom in 39 of those pairs, and two in 14. Of the sample's 1845 distances, the second search was over 0.05 eV lower at 5 (at worst by 0.08 eV, for Mg–La at 2.2 Å, or 4% of its energy of 2.11 eV), and the first at 4 (at worst by 0.12 eV, for Br–Zr at 2 Å, or 7.1% of its energy of -1.67 eV). At 24 test geometries of 12 pairs, a much finer grid, exact integrals on the same density, and dropping fewer nearly dependent functions each moved r²SCAN's repulsion by at most 0.004 eV, and at most 0.7%.", "lab_check": "This sort of pair hasn't been checked against measurements, which we have only for pairs of noble gases. Pairs of noble gases missed our check against 26 curves of 14 pairs, which were fitted to the scattering of fast beams between 1954 and 1974, and mostly come from one review (Leonas, Sov. Phys. Usp. 15, 266 (1973)). At the middles of those curves, from 0.4 to 78 eV, r²SCAN's closest approach is off by a mean 5.4% (the mark was 5%, the signed mean is +3.7% and the worst 13%), CCSD(T)'s by 5.4% and the ZBL formula's by 9.7%. In its changes between pairs, of a mean 0.61 Å, r²SCAN is off by 21% (the mark was a third), with the right sign in 219 of the 222 over 0.1 Å.", "doubts": ["Some of these results are doubtful; see the notes after them."], "free_atoms_in_r²SCAN": {"O": {"spin": 2, "highest_filled_level_eV": -7.9}, "Cu": {"spin": 1, "highest_filled_level_eV": -4.91}}, "energies_eV": [{"distance_Å": 0.125, "r²SCAN": 11084.0, "LDA": 11075.6, "PBE0": 11083.4, "ωB97M-V": 11086.2, "Hartree–Fock": 11086.1, "MP2": 11087.2, "CCSD(T)": 11085.3, "ZBL": 11057.9, "Kr–C": 11230.0, "Molière": 10749.3}, {"distance_Å": 0.15, "r²SCAN": 7987.8, "LDA": 7980.2, "PBE0": 7987.2, "ωB97M-V": 7989.6, "Hartree–Fock": 7988.4, "MP2": 7990.2, "CCSD(T)": 7988.3, "ZBL": 8033.8, "Kr–C": 8174.7, "Molière": 7836.9}, {"distance_Å": 0.2, "r²SCAN": 4520.3, "LDA": 4514.2, "PBE0": 4519.7, "ωB97M-V": 4521.5, "Hartree–Fock": 4518.6, "MP2": 4521.4, "CCSD(T)": 4519.3, "ZBL": 4658.7, "Kr–C": 4784.5, "Molière": 4612.6}, {"distance_Å": 0.25, "r²SCAN": 2809.7, "LDA": 2804.1, "PBE0": 2809.2, "ωB97M-V": 2810.9, "Hartree–Fock": 2807.8, "MP2": 2810.8, "CCSD(T)": 2808.8, "ZBL": 2931.7, "Kr–C": 3052.1, "Molière": 2979.7}, {"distance_Å": 0.3, "r²SCAN": 1880.8, "LDA": 1875.4, "PBE0": 1880.3, "ωB97M-V": 1882.1, "Hartree–Fock": 1879.6, "MP2": 1882.4, "CCSD(T)": 1880.5, "ZBL": 1948.6, "Kr–C": 2058.7, "Molière": 2051.3}, {"distance_Å": 0.35, "r²SCAN": 1309.9, "LDA": 1304.6, "PBE0": 1309.9, "ωB97M-V": 1311.4, "Hartree–Fock": 1312.0, "MP2": 1312.9, "CCSD(T)": 1311.3, "ZBL": 1348.4, "Kr–C": 1444.1, "Molière": 1478.1}, {"distance_Å": 0.4, "r²SCAN": 901.9, "LDA": 897.8, "PBE0": 901.7, "ωB97M-V": 902.9, "Hartree–Fock": 902.5, "MP2": 903.9, "CCSD(T)": 902.5, "ZBL": 962.8, "Kr–C": 1043.1, "Molière": 1101.3}, {"distance_Å": 0.45, "r²SCAN": 625.2, "LDA": 622.0, "PBE0": 625.1, "ωB97M-V": 626.0, "Hartree–Fock": 625.1, "MP2": 626.8, "CCSD(T)": 625.5, "ZBL": 705.2, "Kr–C": 771.1, "Molière": 841.4}, {"distance_Å": 0.5, "r²SCAN": 441.4, "LDA": 438.6, "PBE0": 441.4, "ωB97M-V": 442.0, "Hartree–Fock": 441.4, "MP2": 442.7, "CCSD(T)": 441.6, "ZBL": 527.4, "Kr–C": 580.9, "Molière": 655.2}, {"distance_Å": 0.6, "r²SCAN": 233.2, "LDA": 230.8, "PBE0": 233.4, "ωB97M-V": 233.8, "Hartree–Fock": 234.4, "MP2": 234.4, "CCSD(T)": 233.8, "ZBL": 310.2, "Kr–C": 345.0, "Molière": 413.7}, {"distance_Å": 0.7, "r²SCAN": 131.3, "LDA": 129.0, "PBE0": 131.6, "ωB97M-V": 131.9, "Hartree–Fock": 133.6, "MP2": 132.1, "CCSD(T)": 131.9, "ZBL": 192.0, "Kr–C": 215.0, "Molière": 271.1}, {"distance_Å": 0.8, "r²SCAN": 76.6, "LDA": 74.49, "PBE0": 76.94, "ωB97M-V": 77.11, "Hartree–Fock": 79.51, "MP2": 77.24, "CCSD(T)": 77.3, "ZBL": 123.5, "Kr–C": 139.1, "Molière": 182.2}, {"distance_Å": 0.9, "r²SCAN": 44.62, "LDA": 42.72, "PBE0": 45.05, "ωB97M-V": 45.14, "Hartree–Fock": 48.01, "MP2": 45.27, "CCSD(T)": 45.4, "ZBL": 81.84, "Kr–C": 92.7, "Molière": 124.6}, {"distance_Å": 1.0, "r²SCAN": 24.96, "LDA": 23.25, "PBE0": 25.49, "ωB97M-V": 25.52, "Hartree–Fock": 28.75, "MP2": 25.66, "CCSD(T)": 25.81, "ZBL": 55.51, "Kr–C": 63.24, "Molière": 86.32}, {"distance_Å": 1.1, "r²SCAN": 12.74, "LDA": 11.11, "PBE0": 13.46, "ωB97M-V": 13.43, "Hartree–Fock": 16.93, "MP2": 13.5, "CCSD(T)": 13.72, "ZBL": 38.4, "Kr–C": 43.96, "Molière": 60.44}, {"distance_Å": 1.2, "r²SCAN": 5.261, "LDA": 3.761, "PBE0": 6.019, "ωB97M-V": 6.023, "Hartree–Fock": 9.838, "MP2": 5.599, "CCSD(T)": 6.262, "ZBL": 27.01, "Kr–C": 31.02, "Molière": 42.68}, {"distance_Å": 1.3, "r²SCAN": 0.909, "LDA": -0.475, "PBE0": 1.658, "ωB97M-V": 1.622, "Hartree–Fock": 5.484, "MP2": 1.372, "CCSD(T)": 1.806, "ZBL": 19.28, "Kr–C": 22.15, "Molière": 30.36}, {"distance_Å": 1.4, "r²SCAN": -1.49, "LDA": -2.771, "PBE0": -0.775, "ωB97M-V": -0.844, "Hartree–Fock": 2.506, "MP2": -0.895, "CCSD(T)": -0.663, "ZBL": 13.95, "Kr–C": 15.98, "Molière": 21.72}, {"distance_Å": 1.5, "r²SCAN": -2.702, "LDA": -3.886, "PBE0": -2.036, "ωB97M-V": -2.132, "Hartree–Fock": 0.699, "MP2": -1.33, "CCSD(T)": -1.505, "ZBL": 10.21, "Kr–C": 11.62, "Molière": 15.62}], "closest_approach": {"about": "The turning point of a head-on collision with that energy in the centre-of-mass frame, by interpolating each method's energies.", "values": [{"energy_eV": 1, "distance_Å": {"r²SCAN": 1.297, "LDA": 1.258, "PBE0": 1.322, "ωB97M-V": 1.32, "Hartree–Fock": 1.476, "MP2": 1.312, "CCSD(T)": 1.325, "ZBL": 2.377, "Kr–C": 2.325, "Molière": 2.378}, "formulas'_errors_in_%_of_r²SCAN's_distance": {"ZBL": 83.2, "Kr–C": 79.2, "Molière": 83.3}, "of_the_methods_but_Hartree–Fock": {"spread_in_%_of_r²SCAN's_distance": 5.2, "against_ZBL": "all stop the atoms closer together"}}, {"energy_eV": 3, "distance_Å": {"r²SCAN": 1.245, "LDA": 1.214, "PBE0": 1.263, "ωB97M-V": 1.262, "Hartree–Fock": 1.38, "MP2": 1.254, "CCSD(T)": 1.267, "ZBL": 1.932, "Kr–C": 1.946, "Molière": 2.019}, "formulas'_errors_in_%_of_r²SCAN's_distance": {"ZBL": 55.2, "Kr–C": 56.3, "Molière": 62.2}, "of_the_methods_but_Hartree–Fock": {"spread_in_%_of_r²SCAN's_distance": 4.2, "against_ZBL": "all stop the atoms closer together"}}, {"energy_eV": 10, "distance_Å": {"r²SCAN": 1.131, "LDA": 1.112, "PBE0": 1.14, "ωB97M-V": 1.14, "Hartree–Fock": 1.197, "MP2": 1.138, "CCSD(T)": 1.144, "ZBL": 1.507, "Kr–C": 1.548, "Molière": 1.637}, "formulas'_errors_in_%_of_r²SCAN's_distance": {"ZBL": 33.2, "Kr–C": 36.9, "Molière": 44.8}, "of_the_methods_but_Hartree–Fock": {"spread_in_%_of_r²SCAN's_distance": 2.8, "against_ZBL": "all stop the atoms closer together"}}, {"energy_eV": 30, "distance_Å": {"r²SCAN": 0.969, "LDA": 0.96, "PBE0": 0.972, "ωB97M-V": 0.973, "Hartree–Fock": 0.992, "MP2": 0.973, "CCSD(T)": 0.974, "ZBL": 1.17, "Kr–C": 1.21, "Molière": 1.304}, "formulas'_errors_in_%_of_r²SCAN's_distance": {"ZBL": 20.7, "Kr–C": 24.8, "Molière": 34.5}, "of_the_methods_but_Hartree–Fock": {"spread_in_%_of_r²SCAN's_distance": 1.5, "against_ZBL": "all stop the atoms closer together"}}, {"energy_eV": 100, "distance_Å": {"r²SCAN": 0.75, "LDA": 0.746, "PBE0": 0.751, "ωB97M-V": 0.751, "Hartree–Fock": 0.755, "MP2": 0.751, "CCSD(T)": 0.751, "ZBL": 0.851, "Kr–C": 0.881, "Molière": 0.959}, "formulas'_errors_in_%_of_r²SCAN's_distance": {"ZBL": 13.4, "Kr–C": 17.4, "Molière": 27.9}, "of_the_methods_but_Hartree–Fock": {"spread_in_%_of_r²SCAN's_distance": 0.7, "against_ZBL": "all stop the atoms closer together"}}, {"energy_eV": 300, "distance_Å": {"r²SCAN": 0.559, "LDA": 0.558, "PBE0": 0.559, "ωB97M-V": 0.559, "Hartree–Fock": 0.559, "MP2": 0.56, "CCSD(T)": 0.559, "ZBL": 0.607, "Kr–C": 0.629, "Molière": 0.675}, "formulas'_errors_in_%_of_r²SCAN's_distance": {"ZBL": 8.5, "Kr–C": 12.4, "Molière": 20.8}, "of_the_methods_but_Hartree–Fock": {"spread_in_%_of_r²SCAN's_distance": 0.4, "against_ZBL": "all stop the atoms closer together"}}, {"energy_eV": 1000, "distance_Å": {"r²SCAN": 0.3861, "LDA": 0.3855, "PBE0": 0.3861, "ωB97M-V": 0.3863, "Hartree–Fock": 0.3863, "MP2": 0.3864, "CCSD(T)": 0.3862, "ZBL": 0.3942, "Kr–C": 0.4068, "Molière": 0.4175}, "formulas'_errors_in_%_of_r²SCAN's_distance": {"ZBL": 2.1, "Kr–C": 5.3, "Molière": 8.1}, "of_the_methods_but_Hartree–Fock": {"spread_in_%_of_r²SCAN's_distance": 0.2, "against_ZBL": "all stop the atoms closer together"}}, {"energy_eV": 3000, "distance_Å": {"r²SCAN": 0.2426, "LDA": 0.2423, "PBE0": 0.2425, "ωB97M-V": 0.2426, "Hartree–Fock": 0.2425, "MP2": 0.2426, "CCSD(T)": 0.2425, "ZBL": 0.2473, "Kr–C": 0.2521, "Molière": 0.2492}, "formulas'_errors_in_%_of_r²SCAN's_distance": {"ZBL": 2.0, "Kr–C": 3.9, "Molière": 2.7}, "of_the_methods_but_Hartree–Fock": {"spread_in_%_of_r²SCAN's_distance": 0.1, "against_ZBL": "all stop the atoms closer together"}}]}, "momentum_transfer_cross_section": {"about": "The classical scattering integral of 1 − cos θ over the impact area, at that energy in the centre-of-mass frame, by our own quadrature. A calculated curve counts only where it's positive, so the pair's attraction is left out. The nuclear stopping is the energy that the moving atom loses to one at rest, integrated over the impact area, and so is that area times half its loss in a head-on collision. It's for the elements' mean masses, and leaves out electronic stopping.", "values": [{"energy_eV": 100, "area_Å²": {"r²SCAN": 2.13, "LDA": 2.1, "PBE0": 2.13, "ωB97M-V": 2.13, "MP2": 2.14, "CCSD(T)": 2.14, "ZBL": 2.79, "Kr–C": 3.0, "Molière": 3.54}, "formulas'_errors_in_%_of_r²SCAN's_area": {"ZBL": 31.1, "Kr–C": 40.8, "Molière": 66.5}, "nuclear_stopping": {"O on Cu": {"energy_in_the_laboratory_eV": 125, "eV_Å²": {"r²SCAN": 85.6, "ZBL": 112.0}}, "Cu on O": {"energy_in_the_laboratory_eV": 497, "eV_Å²": {"r²SCAN": 340.0, "ZBL": 446.0}}}}, {"energy_eV": 300, "area_Å²": {"r²SCAN": 1.22, "LDA": 1.21, "PBE0": 1.22, "ωB97M-V": 1.22, "MP2": 1.22, "CCSD(T)": 1.22, "ZBL": 1.48, "Kr–C": 1.59, "Molière": 1.87}, "formulas'_errors_in_%_of_r²SCAN's_area": {"ZBL": 21.1, "Kr–C": 30.1, "Molière": 53.3}, "nuclear_stopping": {"O on Cu": {"energy_in_the_laboratory_eV": 376, "eV_Å²": {"r²SCAN": 147.0, "ZBL": 179.0}}, "Cu on O": {"energy_in_the_laboratory_eV": 1492, "eV_Å²": {"r²SCAN": 586.0, "ZBL": 709.0}}}}, {"energy_eV": 1000, "area_Å²": {"r²SCAN": 0.604, "LDA": 0.603, "PBE0": 0.604, "ωB97M-V": 0.605, "MP2": 0.605, "CCSD(T)": 0.604, "ZBL": 0.66, "Kr–C": 0.707, "Molière": 0.781}, "formulas'_errors_in_%_of_r²SCAN's_area": {"ZBL": 9.3, "Kr–C": 17.0, "Molière": 29.2}, "nuclear_stopping": {"O on Cu": {"energy_in_the_laboratory_eV": 1252, "eV_Å²": {"r²SCAN": 243.0, "ZBL": 266.0}}, "Cu on O": {"energy_in_the_laboratory_eV": 4972, "eV_Å²": {"r²SCAN": 966.0, "ZBL": 1060.0}}}}, {"energy_eV": 3000, "area_Å²": {"r²SCAN": 0.271, "LDA": 0.27, "PBE0": 0.271, "ωB97M-V": 0.271, "MP2": 0.271, "CCSD(T)": 0.271, "ZBL": 0.28, "Kr–C": 0.295, "Molière": 0.3}, "formulas'_errors_in_%_of_r²SCAN's_area": {"ZBL": 3.2, "Kr–C": 8.7, "Molière": 10.5}, "nuclear_stopping": {"O on Cu": {"energy_in_the_laboratory_eV": 3755, "eV_Å²": {"r²SCAN": 327.0, "ZBL": 338.0}}, "Cu on O": {"energy_in_the_laboratory_eV": 14916, "eV_Å²": {"r²SCAN": 1300.0, "ZBL": 1340.0}}}}]}, "electronic_states": {"about": "In r²SCAN. The screening is the energy as a share of the bare nuclei's repulsion. The spin is the excess of electrons with one spin over those with the other, or 2S. Where S² is well over S(S + 1), the determinant mixes several spin states, and its spin needn't be the true ground state's. Other methods' spins are given where their lowest configuration's differs. A dipole is positive if the second atom's end is. The next configuration's energy is over the lowest's, and is given only where one that was run lies within 1 eV. It has to differ in its numbers of σ, π, δ or φ electrons, or of doubly filled orbitals.", "values": [{"distance_Å": 0.125, "screening": 0.415, "electrons": "17 σ, 16 π, 4 δ", "spin": 1, "S²": 0.75, "highest_filled_level_eV": -5.6, "dipole_D": -0.84, "starts_tried": 4}, {"distance_Å": 0.15, "screening": 0.359, "electrons": "17 σ, 16 π, 4 δ", "spin": 1, "S²": 0.75, "highest_filled_level_eV": -6.98, "dipole_D": -0.24, "starts_tried": 5}, {"distance_Å": 0.2, "screening": 0.271, "electrons": "17 σ, 16 π, 4 δ", "spin": 1, "S²": 0.75, "highest_filled_level_eV": -6.11, "dipole_D": 0.16, "starts_tried": 5}, {"distance_Å": 0.25, "screening": 0.21, "electrons": "17 σ, 16 π, 4 δ", "spin": 1, "S²": 0.75, "highest_filled_level_eV": -5.12, "dipole_D": 0.39, "starts_tried": 5}, {"distance_Å": 0.3, "screening": 0.169, "electrons": "17 σ, 16 π, 4 δ", "spin": 1, "S²": 0.76, "highest_filled_level_eV": -4.47, "dipole_D": 0.84, "starts_tried": 6}, {"distance_Å": 0.35, "screening": 0.137, "electrons": "17 σ, 16 π, 4 δ", "spin": 1, "S²": 0.75, "highest_filled_level_eV": -6.14, "dipole_D": 0.7, "starts_tried": 6}, {"distance_Å": 0.4, "screening": 0.108, "electrons": "18 σ, 15 π, 4 δ", "spin": 1, "S²": 0.76, "highest_filled_level_eV": -6.42, "dipole_D": -0.83, "starts_tried": 6}, {"distance_Å": 0.45, "screening": 0.0842, "electrons": "18 σ, 15 π, 4 δ", "spin": 1, "S²": 0.76, "highest_filled_level_eV": -6.45, "dipole_D": -1.41, "starts_tried": 6}, {"distance_Å": 0.5, "screening": 0.0661, "electrons": "18 σ, 15 π, 4 δ", "spin": 1, "S²": 0.76, "highest_filled_level_eV": -6.53, "dipole_D": -1.79, "next_configuration_eV": 0.77, "starts_tried": 6}, {"distance_Å": 0.6, "screening": 0.0419, "electrons": "18 σ, 15 π, 4 δ", "spin": 1, "S²": 0.76, "highest_filled_level_eV": -6.34, "dipole_D": -2.26, "next_configuration_eV": 0.04, "starts_tried": 6}, {"distance_Å": 0.7, "screening": 0.0275, "electrons": "17 σ, 16 π, 4 δ", "spin": 1, "S²": 0.77, "highest_filled_level_eV": -5.91, "dipole_D": -0.44, "next_configuration_eV": 0.46, "starts_tried": 6}, {"distance_Å": 0.8, "screening": 0.0183, "electrons": "17 σ, 16 π, 4 δ", "spin": 1, "S²": 0.77, "highest_filled_level_eV": -5.75, "dipole_D": -0.35, "next_configuration_eV": 0.57, "starts_tried": 6}, {"distance_Å": 0.9, "screening": 0.012, "electrons": "17 σ, 16 π, 4 δ", "spin": 1, "S²": 0.77, "highest_filled_level_eV": -5.64, "dipole_D": 0.12, "next_configuration_eV": 0.41, "starts_tried": 6}, {"distance_Å": 1.0, "screening": 0.00747, "electrons": "17 σ, 16 π, 4 δ", "spin": 1, "S²": 0.77, "highest_filled_level_eV": -5.61, "dipole_D": 0.87, "next_configuration_eV": 0.14, "starts_tried": 6}, {"distance_Å": 1.1, "screening": 0.00419, "electrons": "18 σ, 15 π, 4 δ", "spin": 1, "S²": 0.75, "highest_filled_level_eV": -6.17, "dipole_D": 0.99, "next_configuration_eV": 0.12, "starts_tried": 8}, {"distance_Å": 1.2, "screening": 0.00189, "electrons": "18 σ, 15 π, 4 δ", "spin": 1, "S²": 0.75, "highest_filled_level_eV": -6.04, "dipole_D": 1.93, "next_configuration_eV": 0.35, "starts_tried": 13}, {"distance_Å": 1.3, "screening": 0.000354, "electrons": "18 σ, 15 π, 4 δ", "spin": 1, "S²": 0.76, "highest_filled_level_eV": -5.92, "dipole_D": 2.69, "next_configuration_eV": 0.54, "starts_tried": 13}, {"distance_Å": 1.4, "screening": -0.000625, "electrons": "18 σ, 15 π, 4 δ", "spin": 1, "S²": 0.76, "highest_filled_level_eV": -5.82, "dipole_D": 3.27, "next_configuration_eV": 0.71, "starts_tried": 14}, {"distance_Å": 1.5, "screening": -0.00121, "electrons": "18 σ, 15 π, 4 δ", "spin": 1, "S²": 0.76, "highest_filled_level_eV": -5.73, "dipole_D": 3.69, "next_configuration_eV": 0.86, "starts_tried": 14}]}, "convergence_with_the_basis": [{"distance_Å": 0.25, "r²SCAN_eV": {"double_zeta": 2839.0, "triple_zeta": 2809.7, "quadruple_zeta": 2808.5}, "triple_over_quadruple_in_%": 0.0}, {"distance_Å": 0.6, "r²SCAN_eV": {"double_zeta": 238.0, "triple_zeta": 233.2, "quadruple_zeta": 232.9}, "triple_over_quadruple_in_%": 0.1}, {"distance_Å": 1.0, "r²SCAN_eV": {"double_zeta": 25.54, "triple_zeta": 24.96, "quadruple_zeta": 24.88}, "triple_over_quadruple_in_%": 0.3}, {"distance_Å": 1.2, "r²SCAN_eV": {"double_zeta": 5.426, "triple_zeta": 5.261, "quadruple_zeta": 5.236}, "triple_over_quadruple_in_%": 0.5}], "against_VASP": {"about": "How close VASP's PAW files can come. These are other runs than those above: r²SCAN without spin and with Fermi smearing of 0.3 eV, for the pair and its atoms, so that both codes treat spin and occupations alike. The values are free energies. VASP had its PBE-made files, a cubic box of 11 Å and the stated cutoff. Its error is against PySCF with all electrons, and includes those of its frozen cores, its overlapping spheres, its cutoff and its box, and that of PySCF's basis. The box's reached 3.5% in tests with Cs, at 3 eV. VASP's error is given as a percentage only where the all-electron repulsion is over 3 eV. A null is a run that didn't converge or finish, as VASP's may not where its spheres overlap far.", "values": [{"distance_Å": 0.7, "all_electrons_eV": 129.4, "VASP_eV": {"O and Cu at 400 eV": 144.6, "O and Cu_pv at 400 eV": 166.8, "O_h_GW and Cu_sv_GW at 900 eV": 165.9}, "error_in_%": {"O and Cu at 400 eV": 11.8, "O and Cu_pv at 400 eV": 28.9, "O_h_GW and Cu_sv_GW at 900 eV": 28.2}}, {"distance_Å": 0.8, "all_electrons_eV": 74.79, "VASP_eV": {"O and Cu at 400 eV": 83.36, "O and Cu_pv at 400 eV": 92.69, "O_h_GW and Cu_sv_GW at 900 eV": 87.6}, "error_in_%": {"O and Cu at 400 eV": 11.5, "O and Cu_pv at 400 eV": 23.9, "O_h_GW and Cu_sv_GW at 900 eV": 17.1}}, {"distance_Å": 0.9, "all_electrons_eV": 42.75, "VASP_eV": {"O and Cu at 400 eV": 46.48, "O and Cu_pv at 400 eV": 51.27, "O_h_GW and Cu_sv_GW at 900 eV": 46.39}, "error_in_%": {"O and Cu at 400 eV": 8.7, "O and Cu_pv at 400 eV": 19.9, "O_h_GW and Cu_sv_GW at 900 eV": 8.5}}, {"distance_Å": 1.0, "all_electrons_eV": 22.98, "VASP_eV": {"O and Cu at 400 eV": 24.16, "O and Cu_pv at 400 eV": 27.11, "O_h_GW and Cu_sv_GW at 900 eV": 23.77}, "error_in_%": {"O and Cu at 400 eV": 5.1, "O and Cu_pv at 400 eV": 17.9, "O_h_GW and Cu_sv_GW at 900 eV": 3.4}}, {"distance_Å": 1.1, "all_electrons_eV": 10.75, "VASP_eV": {"O and Cu at 400 eV": 10.98, "O and Cu_pv at 400 eV": 12.78, "O_h_GW and Cu_sv_GW at 900 eV": 10.86}, "error_in_%": {"O and Cu at 400 eV": 2.1, "O and Cu_pv at 400 eV": 18.9, "O_h_GW and Cu_sv_GW at 900 eV": 1.1}}, {"distance_Å": 1.2, "all_electrons_eV": 3.355, "VASP_eV": {"O and Cu at 400 eV": 3.446, "O and Cu_pv at 400 eV": 4.288, "O_h_GW and Cu_sv_GW at 900 eV": 3.372}, "error_in_%": {"O and Cu at 400 eV": 2.7, "O and Cu_pv at 400 eV": 27.8, "O_h_GW and Cu_sv_GW at 900 eV": 0.5}}, {"distance_Å": 1.3, "all_electrons_eV": -0.944, "VASP_eV": {"O and Cu at 400 eV": -0.792, "O and Cu_pv at 400 eV": -0.542, "O_h_GW and Cu_sv_GW at 900 eV": -0.94}}, {"distance_Å": 1.4, "all_electrons_eV": -3.302, "VASP_eV": {"O and Cu at 400 eV": -3.133, "O and Cu_pv at 400 eV": -3.148, "O_h_GW and Cu_sv_GW at 900 eV": -3.305}}, {"distance_Å": 1.5, "all_electrons_eV": -4.47, "VASP_eV": {"O and Cu at 400 eV": -4.331, "O and Cu_pv at 400 eV": -4.393, "O_h_GW and Cu_sv_GW at 900 eV": -4.475}}, {"distance_Å": 1.6, "all_electrons_eV": -4.926, "VASP_eV": {"O and Cu at 400 eV": -4.828, "O and Cu_pv at 400 eV": -4.889, "O_h_GW and Cu_sv_GW at 900 eV": -4.933}}, {"distance_Å": 1.8, "all_electrons_eV": -4.785, "VASP_eV": {"O and Cu at 400 eV": -4.736, "O and Cu_pv at 400 eV": -4.767, "O_h_GW and Cu_sv_GW at 900 eV": -4.793}}, {"distance_Å": 2.0, "all_electrons_eV": -4.132, "VASP_eV": {"O and Cu at 400 eV": -4.101, "O and Cu_pv at 400 eV": -4.114, "O_h_GW and Cu_sv_GW at 900 eV": -4.134}}]}, "notes_on_the_results": {"doubts": ["At 1.5 Å a coupled-cluster amplitude is over 0.25, so one determinant describes the pair poorly, and MP2 and CCSD(T) are less sure there."]}, "run_times": ["a free atom's levels in PySCF, in r²SCAN and then Hartree–Fock, to choose its frozen core, 2 runs (1 atoms): 2 to 3 s each on 16 vCPUs (AMD EPYC).", "all-electron runs of a free atom in PySCF: a search of its configurations in r²SCAN, and then LDA, PBE0, ωB97M-V, Hartree–Fock, MP2 and CCSD(T), 2 runs (1 atoms): 5 to 57 s each on 16 vCPUs (AMD EPYC).", "all-electron runs of the pair at each distance in PySCF: a search of its configurations in r²SCAN, and then LDA, PBE0, ωB97M-V, Hartree–Fock, MP2 and CCSD(T) (2 atoms): 3,252 s on 16 vCPUs (Intel Xeon).", "a search of the pair's configurations, in all-electron Hartree–Fock in PySCF (2 atoms): 328 s on 16 vCPUs (AMD EPYC).", "all-electron runs of a free atom in PySCF, from each high-spin filling of its s and d orbitals: r²SCAN, LDA, PBE0, ωB97M-V, Hartree–Fock, MP2 and CCSD(T) (1 atoms): 48 s on 16 vCPUs (AMD EPYC).", "all-electron r²SCAN single points without spin in PySCF, of the pair and its atoms (2 atoms): 59 s on 16 vCPUs (AMD EPYC)."]}